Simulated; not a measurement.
{"formula": "MnS", "space_group": "P4/nmm", "property": "relaxed structure and ground state", "method": {"name": "rev-vdW-DF2", "program": "VASP 6.6.1", "in_general": "The crystal is relaxed with density functional theory in VASP, a plane-wave PAW code, using rev-vdW-DF2, a nonlocal van der Waals functional, with spin. DFT starts from a learned potential's guess (PET-MAD or PET-OMat) where that lies near the starting structure, and from the starting structure too where the guess goes far. A few collinear magnetic orders are tried wherever a moment survives, and the relaxation keeps the starting symmetry unless such an order lowers it. All this is at 0 K, for perfectly ordered crystals, without zero-point energy, spin–orbit coupling or a Hubbard U. VASP gives the energies, forces and stresses, and our own optimiser moves the atoms and the cell, with the stress corrected for the finite cutoff.", "caveats": ["This functional's exchange is a GGA's, which makes a magnetic insulator's gap far too narrow, or closes it. In our test rev-vdW-DF2 gave NiCl₂ 1.0 eV, where HSE06 gave 4.2.", "The ground state's runs didn't search the filling of the open d or f shell, so a state of lower energy, perhaps with a gap, may have been missed."]}, "notes": ["This functional's exchange is a GGA's, which makes a magnetic insulator's gap far too narrow, or closes it. In our test rev-vdW-DF2 gave NiCl₂ 1.0 eV, where HSE06 gave 4.2."], "values": {"volume_Å3_per_atom": 16.29, "density_g_per_cm3": 4.43, "formation_energy_eV_per_atom": -0.59, "band_gap_eV": 0.0, "magnetic_order": "antiferromagnetic", "net_spin_moment_μB_per_formula_unit": 0.0, "largest_atomic_spin_moment_μB": 3.33}, "structure": {"origin_choice": 2, "cell": {"a": 3.359, "c": 5.774}, "sites": [["Mn", "2c", 0.25, 0.25, 0.1433], ["S", "2c", 0.25, 0.25, 0.7461]], "relaxed_in": "rev-vdW-DF2", "starting_structure": "a measured one from the Crystallography Open Database", "before_relaxation": {"space_group": "Fm-3m", "cell": {"a": 5.224}, "sites": [["Mn", "4a", 0, 0, 0], ["S", "4b", 0.5, 0.5, 0.5]]}}, "measured": ["The calculation began from the structure of COD 9008675 (Wyckoff, Crystal Structures, volume 1, 1963)."], "notes_on_the_results": {"notes": ["Relaxed MnS: space group P4/nmm, 4 atoms in the primitive cell, 16.29 Å³ per atom, 4.43 g/cm³", "The crystal began in space group Fm-3m with 2 atoms in the primitive cell, and lost some of that symmetry.", "Neighbours: Mn has 5 S (1 at 2.29 and 4 at 2.46 Å) and 4 Mn at 2.89 Å [MnS₅ square pyramid]. S has 5 Mn (1 at 2.29 and 4 at 2.46 Å).", "The strongest bonds, judged by their lengths, form layers, and the shortest contact between those is Mn–S at 3.48 Å.", "DFT ends in this structure both from the starting structure and from a learned potential's guess.", "Formation energy: −0.590 eV per atom, from antiferromagnetic γ-Mn (space group I4/mmm, not its usual form) and orthorhombic S₈ (space group Fddd).", "Magnetism: antiferromagnetic, with no net moment. Spins are opposed in all of the Mn–Mn pairs at 2.89 Å and in none at 3.36 Å. The spins form (001) layers 1.6 to 4.1 Å apart, two up and two down. In the usual cubic axes of the undistorted crystal, they are (100) layers. The pairs that S bridges at over 140° are Mn–S–Mn at 4.75 Å (150°), all parallel. The moments within atomic spheres, whose radii are about 0.4 of each atom's shortest bond and so grow with it, are Mn ±3.33 μB.", "This is the lowest state found from five collinear starts. On the structure relaxed from parallel spins, rougher runs with fewer k-points give the states these energies in meV per Mn, by the share of Mn–Mn pairs that are opposed: half at 3.57 Å and all at 5.04 Å, −103; this order (1/3 at 3.57 Å and 1/3 at 5.04 Å), −27; 2/3 at 3.57 Å and 1/3 at 5.04 Å (4.0 μB on Mn), −26; 2/3 at 3.57 Å and none at 5.04 Å, −8.2; parallel, 0. With each relaxed and with the full k-points, this state lies 125 meV per Mn below parallel spins. The order that is lowest in the list ends 10.7 meV per Mn above this one.", "This order ends lower than in the list, after a relaxation that strains the crystal by up to 13.5% and shifts atoms by up to 0.54 Å.", "Band gap (rev-vdW-DF2): none, so it is a metal. Its electrons could fill whole bands, but these overlap the next by at least 1.30 eV. The density of states at the Fermi level, averaged over about 0.1 eV, is 0.28 per eV per atom."]}, "run_times": {"this_calculation": ["VASP, rev-vdW-DF2 single point, 11 runs (spin-polarised): from 12 s (2 atoms, 5×5×5 k-mesh, light settings) to 93 s (8 atoms, 432 k-points, light settings) on 16 vCPUs, summing to 8.3 min.", "The learned potential PET-OMat, finite-difference Hessian to precondition DFT's relaxation, 10 runs: from 7 s to 13 s (both of those: 8 atoms) on 4 vCPUs, summing to 90 s.", "VASP, rev-vdW-DF2 relaxation, 10 runs (spin-polarised): from 59 s (2 atoms, 12×12×12 k-mesh, 4 steps) to 18 min (8 atoms, 144 k-points, 13 steps) on 16 vCPUs, summing to 52 min.", "VASP, rev-vdW-DF2 single point with band energies (8 atoms, 392 k-points, bands at 103 k-points, spin-polarised): 2.5 min on 16 vCPUs (AMD EPYC).", "Together these used 17 vCPU-hours."]}}